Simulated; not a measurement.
{"formula": "Ru2MnSi", "space_group": "Fm-3m", "property": "relaxed structure and ground state", "method": {"name": "PBE0", "program": "dft", "in_general": "The crystal is relaxed with density functional theory in a plane-wave PAW code, using PBE0, a hybrid functional with a quarter of exact exchange, with spin. DFT starts from a learned potential's guess (PET-MAD or PET-OMat) where that lies near the starting structure, and from the starting structure too where the guess goes far. A few collinear magnetic orders are tried wherever a moment survives, and the relaxation keeps the starting symmetry unless such an order lowers it. All this is at 0 K, for perfectly ordered crystals, without zero-point energy, spin–orbit coupling, a Hubbard U or long-range dispersion forces. Here r²SCAN relaxes each crystal first and searches its magnetic orders. PBE0 then relaxes it again on a coarser k-mesh, and its energy is corrected to the usual mesh by the change that r²SCAN shows between the two. In HSE06, where we tested it, that leaves an error of about 2 meV per atom in an insulator, and up to 20 in a metal. Where both functionals give a crystal no moments and a gap of over 0.15 eV, and r²SCAN shows that the coarser mesh displaces its structure, that is corrected in the same way.", "caveats": ["In a magnetic alloy or element, PBE0 has several states of the d orbitals, and one of lower symmetry may lie below this one. In our tests in HSE06 one did in four of eight such metals, by 0.04 to 0.21 eV per atom. Opposed spins can themselves lower the symmetry and reach such a state, so the difference between the two orders may be off by as much."]}, "notes": ["In a magnetic alloy or element, PBE0 has several states of the d orbitals, and one of lower symmetry may lie below this one. In our tests in HSE06 one did in four of eight such metals, by 0.04 to 0.21 eV per atom. Opposed spins can themselves lower the symmetry and reach such a state, so the difference between the two orders may be off by as much.", "PBE0 began from r²SCAN's result, and ran on a coarser k-mesh. Its energy is corrected to the usual mesh by the change that r²SCAN shows between the two, which in a metal leaves it uncertain by 5 to 20 meV per atom."], "structure": {"cell": {"a": 5.886}, "sites": [["Ru", "8c", 0.25, 0.25, 0.25], ["Mn", "4a", 0, 0, 0], ["Si", "4b", 0.5, 0.5, 0.5]], "relaxed_in": "PBE0", "starting_structure": "a calculated one from the Materials Cloud three-dimensional crystals database, as copied in the data set Massive Atomic Diversity", "before_relaxation": {"space_group": "Fm-3m", "cell": {"a": 5.844}, "sites": [["Ru", "8c", 0.25, 0.25, 0.25], ["Mn", "4a", 0, 0, 0], ["Si", "4b", 0.5, 0.5, 0.5]]}}, "values": {"volume_Å3_per_atom": 12.75, "density_g_per_cm3": 9.29, "formation_energy_eV_per_atom": -0.646, "band_gap_eV": 0.0, "magnetic_order": "antiferromagnetic", "net_spin_moment_μB_per_formula_unit": 0.0, "largest_atomic_spin_moment_μB": 3.7}, "notes_on_the_results": {"notes": ["Relaxed Ru₂MnSi: space group Fm-3m, 4 atoms in the primitive cell, 12.75 Å³ per atom, 9.29 g/cm³", "Neighbours: Ru has 4 Mn at 2.55 Å, 4 Si at 2.55 Å and 6 Ru at 2.94 Å. Mn has 8 Ru at 2.55 Å and 6 Si at 2.94 Å. Si has 8 Ru at 2.55 Å and 6 Mn at 2.94 Å.", "Formation energy: −0.646 eV per atom, from hcp Ru (space group P6_3/mmc), antiferromagnetic δ-Mn (space group Im-3m, not its usual form) and Si (space group Fd-3m).", "Magnetism: antiferromagnetic, with no net moment. Spins are opposed in half of the Mn–Mn pairs at 4.16 Å and in all at 5.89 Å. The spins form alternating (111) layers, 3.4 Å apart. The moments within atomic spheres, whose radii are about 0.4 of each atom's shortest bond and so grow with it, are Ru ±0.03, Mn ±3.68 μB. r²SCAN searched the magnetic orders from four collinear starts, and its best with opposed spins was then relaxed in PBE0, as were parallel spins. In PBE0 it lies 186 meV per Mn below them, give or take 80 on these k-meshes. In r²SCAN itself, the best order with opposed spins lies 79 meV per Mn below parallel spins.", "r²SCAN had relaxed the crystal to 12.72 Å³ per atom.", "Band gap (PBE0): none, so it is a metal."]}, "run_times": {"this_calculation": ["r²SCAN single point, 12 runs (spin-polarised): from 3 s (4 atoms, 6×6×6 k-mesh) to 13 s (8 atoms, 864 k-points) on 4 vCPUs (AMD EPYC), summing to 86 s.", "r²SCAN relaxation, 2 runs (4 atoms, spin-polarised): 9 s (9×9×9 k-mesh, 4 steps) and 9 s (16×16×16 k-mesh, 3 steps) on 4 vCPUs.", "r²SCAN relaxation (8 atoms, 392 k-points, spin-polarised, 4 steps): 6 s on 16 vCPUs (AMD EPYC).", "PBE0 single point, 4 runs (spin-polarised): from 63 s (4 atoms, 8×8×8 k-mesh) to 4.2 min (8 atoms, 256 k-points) on 16 vCPUs, summing to 9.7 min.", "PBE0 relaxation, 2 runs (spin-polarised): 91 s (4 atoms, 8×8×8 k-mesh, 3 steps) and 9.8 min (8 atoms, 256 k-points, 4 steps) on 16 vCPUs (AMD EPYC).", "Together these used 5.8 vCPU-hours."]}}